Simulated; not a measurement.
{"formula": "Zr4CoGe", "space_group": "P4/mcc", "property": "orbital make-up of the electronic states", "method": {"name": "r²SCAN, with Löwdin's projections of the states", "program": "our DFT code", "known_error": "In our tests on 61 crystals, our DFT code and VASP agreed within 0.05 eV on a centre and 1 point on a share nine times in ten, but another choice of orbitals often changes a share by 10 to 60% of itself, and typically moves a centre by 0.1 eV, or by 0.3 for an early metal's d and 0.7 for a metal's p."}, "notes": ["Our DFT code projects the states on free atoms' orbitals, made orthogonal by Löwdin's method, and our own script averages over energy, so counts and shares are approximate.", "A shell's centre is the mean energy of the middle 80% of its filled states, over all its element's atoms, and its marks are the means around their 10% and 90% points. Its count includes its share of the bonds, so a formally empty shell has one too.", "Energies are from the Fermi level, and states are counted down to −12 eV, or −17 for Zr 4d, Ge 4s and Ge 4p. A shell may have gaps between its marks, so its centre is a mean and needn't be a level. Weight in a distant band can pull a mark far out, and the centre too.", "Densities of states are of both spins, and are converged to about 5%, except beside narrow peaks and in dips. Those at the Fermi level are averaged over about 0.1 eV, so beside a steep edge they take in its tail.", "The rest of the states lies in shells that aren't named, such as most elements' outer s, or in no orbital, as between the atoms. Most metals' empty p shells aren't projected on, so their neighbours' counts and shares take in part of that weight.", "The remaining notes are on the crystal's structure and ground state.", "r²SCAN puts the magnetic metals Cr, Fe and Co too low in energy beside many of their compounds, so one that has been made can seem unstable, most of all where that element is among its competing phases."], "caution": "The crystal's structure or ground state is in some doubt; see the notes after the results.", "values": {"filled_shells": {"Zr 4d": {"electrons_per_atom": 3.1, "centre_eV": -1.52, "lower_mark_eV": -3.6, "upper_mark_eV": -0.3}, "Co 3d": {"electrons_per_atom": 7.9, "centre_eV": -1.89, "lower_mark_eV": -2.8, "upper_mark_eV": -0.7}, "Ge 4s": {"electrons_per_atom": 1.3, "centre_eV": -8.83, "lower_mark_eV": -10.5, "upper_mark_eV": -4.5}, "Ge 4p": {"electrons_per_atom": 3.0, "centre_eV": -2.84, "lower_mark_eV": -5.8, "upper_mark_eV": -0.9}}, "states_at_the_fermi_level_per_eV_per_atom": 0.92, "mean_states_per_eV_per_atom_in_ranges_from_the_fermi_level": {"−1.5 to 0 eV": 1.16, "−0.3 to 0 eV": 1.15, "0 to 0.3 eV": 0.87, "0 to 1.5 eV": 0.84}, "shares_at_the_fermi_level_percent": {"Zr 4d": 72, "Co 3d": 13, "Ge 4p": 4, "the rest": 11}, "states_at_the_fermi_level_per_eV_per_atom_of_its_element": {"Zr 4d": 0.99, "Co 3d": 0.72, "Ge 4s": 0.028, "Ge 4p": 0.2}}, "structure": {"cell": {"a": 6.521, "c": 5.457}, "sites": [["Zr", "8m", 0.1523, 0.3265, 0], ["Co", "2a", 0, 0, 0.25], ["Ge", "2c", 0.5, 0.5, 0.25]], "relaxed_in": "r²SCAN", "starting_structure": "a calculated one, made by putting other elements into a structure from the Materials Project or the Crystallography Open Database and relaxing it with the learned potential PET-OMat"}, "ground_state": {"method": "r²SCAN", "program": "our DFT code", "energy_above_hull_meV_per_atom": 73, "magnetic_order": "ferrimagnetic", "kind_of_order_is_decided_in_this_method": false}, "notes_on_the_results": {"notes": ["Within 1.5 eV of the Fermi level the density of states, per eV and atom and averaged over about 0.1 eV, is highest (1.32) at −0.50 eV. Within 1.5 eV of the Fermi level it is lowest (0.66) at +0.75 eV.", "The remaining notes are on the crystal's structure and ground state.", "The magnetic order is undecided, since the lowest states are too close to rank with confidence. DFT often gives a metal weak moments that the real one lacks, so this one's may not be real."]}, "run_times": {"this_property": ["Our DFT code, r²SCAN single point with density of states (12 atoms, 252 k-points, 1,200-point k-mesh for the density of states, spin-polarised): 60 s on 16 vCPUs (AMD EPYC)."]}}